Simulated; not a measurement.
{"formula": "Ca2NbMoO6", "space_group": "C2/m", "property": "altermagnetism and spin splitting", "method": {"name": "r²SCAN+U (U = 2.7 eV on Mo)", "program": "dft", "known_error": "Its classing of a given order agreed with a second analysis for all 137 antiferromagnets in our tests, so it is as sure as the calculated order and structure."}, "notes": ["These values belong to the calculated collinear order, which may well not be the real one, and another order would have others.", "In the calculated order, spins are opposed in half of the Mo–Mo pairs at 5.57 Å and in 3/4 at 5.61 Å. The real crystal's pattern can be another.", "The remaining notes are on the crystal's structure and ground state.", "A non-collinear magnetic order, of which none was calculated, may be lower.", "The gap in r²SCAN+U may be too narrow, but a U on Mo or W can also open a gap in a crystal that is really a metal.", "r²SCAN+U can choose the wrong magnetic order, or give one to a crystal that really has none."], "values": {"is_altermagnet": false, "largest_spin_moment_within_a_sphere_μB": 1.65}, "structure": {"cell": {"a": 9.619, "b": 5.617, "c": 5.599, "beta": 125.11}, "sites": [["Ca", "4i", 0.2505, 0, 0.772], ["Nb", "2a", 0, 0, 0], ["Mo", "2d", 0, 0.5, 0.5], ["O", "4i", 0.2403, 0, 0.3474], ["O", "8j", 0.0598, 0.2451, 0.8186]], "relaxed_in": "r²SCAN+U (U = 2.7 eV on Mo)", "starting_structure": "a calculated one from the Alexandria database"}, "ground_state": {"method": "r²SCAN+U", "program": "dft", "energy_above_hull_meV_per_atom": 0, "magnetic_order": "antiferromagnetic"}, "notes_on_the_results": {"notes": ["It isn't an altermagnet, since a translation takes one spin's atoms to the other's, which makes the two spins' bands the same at every k-point. None of the orders that were searched is one."]}}